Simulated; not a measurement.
{"fragment": "CH3C(CH)N", "formula": "C3H4N", "face": "CoSi₂(110)", "about": "Part of a network of reactions for the thermal atomic layer deposition of CoSi2 on itself. The slab was cut from the crystal at rev-vdW-DF2's lattice (a = 5.349 Å), and is 7.6 Å thick, with its lowest 60% of atoms held and Co and Si outermost. In rev-vdW-DF2 its surface energy is 16% above that of the lowest face that was tried, (111), at chemical potentials midway between those of the film's equilibria with its two neighbouring solids. In rev-vdW-DF2's tests of this slab with Cl, CO and an adatom, a finer k-mesh than the energies' moved an energy of adsorption by up to 0.03 eV (1.8%), a wider cell (where the site was the same) by 0.02 eV (1.3%), and more held layers by 0.03 eV (1.8%), where the percentages are of those energies' mean size.", "method": "Plane-wave PAW DFT. rev-vdW-DF2 made the structures and vibrations, from starts that learned potentials proposed, and r²SCAN+rVV10, optB88-vdW and RPBE are single points on those structures. optB88-vdW is close kin to rev-vdW-DF2, so their agreement shows little, and RPBE has no dispersion, so it binds large fragments too weakly. A star marks what is adsorbed. Each fragment is alone in its cell on a clean face, where a film that grows is crowded and rough. Energies are electronic, with no zero-point energy unless they say so. The slab is Co30Si60, with its lowest 54 atoms held, in a cell of 1.21 nm² by 25 Å, with a dipole correction. Its k-mesh is 2×2 shifted for structures and 3×3 shifted for energies, which are extrapolated from a Gaussian smearing of 0.2 eV. Each energy had a search for lower electronic states. rev-vdW-DF2's also tested for a magnet, and the other methods have spin only where it found one. Free molecules and solids were relaxed in rev-vdW-DF2 too, in cells and meshes of their own, and each method has one cutoff for them and the slab. Atoms count as bonded within 1.22 times the sum of their covalent radii plus 0.1 Å, and hollows of different stacking aren't told apart. Wavenumbers are with the slab held still, so by the reduced mass the stretch of a bond to one of its atoms is too low, by up to about half where that atom is much the lighter.", "search": "The learned potential PET-MAD relaxed 112 starts, which were made by docking it at random sites. It then tried 64 changes to the lowest. Another learned potential relaxed 144 more starts. DFT relaxed 4 of the proposed structures.", "known_errors": ["Against 9 binding energies of H, O and small molecules on Ru, Rh and Ir, derived from measurements, the mean absolute error was 0.33 eV (29% of the mean size) in rev-vdW-DF2, 0.49 (43%) in r²SCAN+rVV10, 0.33 (29%) in optB88-vdW and 0.29 (25%) in RPBE. In rev-vdW-DF2, all of them were too strong. RPBE's error is mostly that of NH₃ and two alkanes, which it binds too weakly or not at all. In rev-vdW-DF2, 7 differences between them of over 0.2 eV (0.61 on average) were 25% off, and 100% had the right sign. So rev-vdW-DF2 missed our pass mark (0.2 eV and 25%, with differences under 50% off and 85% right in sign). Trends between faces are barely tested. No measured case had a halogen, a precursor or a large ligand, or was on Mo or a compound.", "A random 75 early fragments were searched again, about three times as hard and from another seed. In rev-vdW-DF2 that found a state over 0.1 eV lower (3% of a mean formation energy) in 6 of them, by at most 0.8 eV. The larger ones among them had had about 50 to 65 starts on PET-MAD, where later ones have 112."], "first_starts_that_became_something_else_on_PET-MAD": {"cyclo[C(CH3)CHN]*": 7}, "formation_energy_eV": {"reaction": "3 CH4(g) + NH3(g) → CH3C(CH)N* + 5.5 H2(g)", "rev-vdW-DF2": 2.21, "r²SCAN+rVV10": 2.47, "optB88-vdW": 2.16, "RPBE": 3.58, "range": "1.42 eV, 55% of their mean size (0.31 eV without RPBE)", "signs": "agree"}, "in_rev-vdW-DF2": {"bonded": "C to 1 Co and 1 Si; N to 2 Si", "bonds_to_the_slab_Å": {"C1–Si(s)": [1.96], "C1–Co(s)": [2.01], "N8–Si(s)": [1.81, 1.86]}, "own_bonds_Å": {"C1–H2": 1.1, "C1–C3": 1.44, "C3–C4": 1.5, "C4–H5": 1.1, "C4–H6": 1.1, "C4–H7": 1.1, "C3–N8": 1.34}, "bader_charge_e": -1.86, "bader_charges_e": {"C1": -0.76, "H2": 0.04, "C3": 0.51, "C4": 0.01, "H5": 0.04, "H6": 0.03, "H7": 0.03, "N8": -1.75}, "work_function_eV": {"clean": 5.09, "with_it": 4.58}, "d_band_centre_of_the_bonded_atoms_when_clean_eV": -1.17, "largest_move_of_a_slab_atom_Å": 0.16, "wavenumbers_cm-1": "104 128 174 262 322 351 398 557 610 696 756 908 952 1004 1120 1270 1338 1343 1412 1424 2922 2960 2987 3033", "poses_and_their_eV_above_it_on_the_structures_mesh": [["C to 1 Co and 1 Si; N to 2 Si", 0.0], ["C to 2 Si; N to 1 Co and 1 Si", 0.19], ["C to 1 Co and 1 Si; C to 1 Co; N to 1 Co and 1 Si", 0.22], ["C to 1 Co and 1 Si; N to 1 Co and 1 Si", 0.24]], "structure_Å": "C1 0.00 0.00 1.49; H2 -0.16 -0.66 2.36; C3 0.82 1.15 1.77; C4 1.81 1.15 2.90; H5 1.29 1.48 3.81; H6 2.63 1.86 2.72; H7 2.23 0.15 3.08; N8 0.66 2.27 1.05; Co(s) -1.42 0.13 0.07; Si(s) 0.52 -1.22 0.05; Si(s) -0.74 2.30 -0.10; Si(s) 1.91 3.17 0.00"}, "run_times": ["a search for a fragment's poses with the learned potential PET-MAD (98 atoms): 908 s on 16 vCPUs (AMD EPYC).", "relaxations with a learned potential, and not DFT (98 atoms): 30 s on one shared H100.", "rev-vdW-DF2 relaxation of a slab, 5 runs (90 to 98 atoms): 25 to 329 s each on 16 vCPUs (AMD EPYC, Intel Xeon).", "rev-vdW-DF2 single point on a slab, with a search for lower electronic states, 3 runs (90 to 98 atoms): 59 to 519 s each on 16 vCPUs (AMD EPYC, Intel Xeon).", "r²SCAN+rVV10 single point on a slab, with a search for lower electronic states, 2 runs (90 to 98 atoms): 132 to 330 s each on 16 vCPUs (AMD EPYC, Intel Xeon).", "optB88-vdW single point on a slab, with a search for lower electronic states, 2 runs (90 to 98 atoms): 54 to 154 s each on 16 vCPUs (AMD EPYC, Intel Xeon).", "RPBE single point on a slab, with a search for lower electronic states, 2 runs (90 to 98 atoms): 38 to 53 s each on 16 vCPUs (AMD EPYC, Intel Xeon).", "rev-vdW-DF2 force constants of an adsorbate by finite differences in the DFT code, 2 runs (98 atoms): 282 to 308 s each on 16 vCPUs (AMD EPYC)."]}